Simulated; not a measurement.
{"formula": "BaSr5Mg6", "space_group": "Cmmm", "property": "optical response and colour of a metal", "method": {"name": "r²SCAN", "program": "dft", "known_error": "In our tests on 21 metals, its reflectance near 633 nm missed the measured one by 4 percentage points in the median, but by 19 to 28 in copper, TiN and AuAl₂, and in an earlier test by 38 in VN."}, "notes": ["The spectrum is that of independent particles, without local fields or spin–orbit coupling. The free electrons' damping isn't calculated, but taken as 0.1 eV. The transitions between bands are smeared by 0.1 eV, and their lifetimes, which would smooth peaks and dips, are left out.", "A reflectance is a flat surface's at normal incidence, and the colour is that of its mirror reflection in daylight. They and ε are means over polarisations. The film is free-standing and has that mean ε, and the sunlight is AM1.5G. The sphere is far smaller than the wavelength, and a value for a range is a mean over photon energy. The dip is the lowest clear local minimum from 390 to 750 nm, and its place is only rough.", "The lowest plasmon is taken as the first energy at which ε₁ rises through zero with an ε₂ under 2, or under 5 if that zero is sharp. The strongest peak of energy loss can lie far higher. Over 8 eV ε₁ often grazes zero, so the plasmon can be many eV wide, and another zero could have counted. Its energy hasn't been tested against measurement."], "structure": {"cell": {"a": 5.98, "b": 17.928, "c": 8.449}, "sites": [["Ba", "2a", 0, 0, 0], ["Sr", "2d", 0, 0, 0.5], ["Sr", "4i", 0, 0.3332, 0], ["Sr", "4j", 0, 0.3351, 0.5], ["Mg", "4l", 0, 0.5, 0.256], ["Mg", "8n", 0, 0.1698, 0.2555]], "relaxed_in": "r²SCAN", "starting_structure": "a calculated one from the Alexandria database"}, "values": {"unscreened_plasma_energy_of_free_electrons_eV": 3.53, "least_unscreened_plasma_energy_over_polarisations_eV": 3.3, "polarisation_of_plasmon_and_onset": "along c", "lowest_plasmon_eV": 8.02, "interband_onset_eV": null, "reflectance_percent": {"450 nm": 58, "550 nm": 60, "633 nm": 51, "650 nm": 51}, "permittivity_at_633_nm": {"ε1": -3.1, "ε2": 12}, "dip_in_reflectance": {"wavelength_nm": 660, "reflectance_percent": 51}, "interband_ε2": {"0.5 eV": 67, "0.75 eV": 27, "1 eV": 13, "1.25 eV": 8.5, "1.5 eV": 9.0, "2 eV": 12, "3 eV": 5.1, "5 eV": 1.6}, "plasmonic_quality_−ε1/ε2_at_633_nm": 0.26, "colour_CIELAB": {"L*": 81, "a*": -6, "b*": 0, "C*": 6}, "sunlight_absorbed_by_an_opaque_piece_percent": 36, "daylight_through_a_10_nm_film_percent": 36, "width_of_hyperbolic_range_eV": 0.0, "absorption_of_a_small_sphere_in_water_um2_per_um3": {"400 to 700 nm": 34, "700 to 1350 nm": 10}, "mean_interband_ε2_from_800_to_2500_nm": 20}, "ground_state": {"method": "r²SCAN", "program": "dft", "energy_above_hull_meV_per_atom": 42, "magnetic_order": "none"}, "notes_on_the_results": {"notes": ["The free electrons' plasma energy is 3.53 eV (3.3 along a, 3.5 along b and 3.7 along c). The plasmon is given for light polarised along c, where the crystal conducts best. With the transitions between bands, the lowest plasmon lies at 8.02 eV, where that polarisation's ε₁ rises through zero and ε₂, with the free electrons' part, is 0.34.", "Up to 8 eV, the mean ε₂ of the transitions between bands has local peaks of 13 at 2.1 eV and 1.3 at 6.4 eV. For light polarised along c, the ε₂ of the transitions between bands is already over 1 at 0.3 eV, the lowest energy that is looked at, so no onset is given. A clear window, in which it stays under 1 just above the plasmon, is looked for only where the plasmon lies under 5 eV.", "Between 0.5 and 5 eV, a small sphere of it in water absorbs with its most prominent peak at 4.32 eV, where its cross-section for each volume is 224 μm² per μm³ and ε is −2.9 + 1.8i. The sphere's plasmon needs ε₁ near −3.5 and a small ε₂."]}, "run_times": {"this_property": ["r²SCAN single point with independent-particle optics (12 atoms, 144 k-points, 211 bands, k·p interpolation between the k-points): 3.2 min on 4 vCPUs (AMD EPYC)."]}}